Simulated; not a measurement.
{"film": "amorphous GeSe", "guest": "Ti", "charge": "+1", "method": "Plane-wave PAW DFT in our DFT code, at Γ, in fixed periodic cells with one added atom of the guest. Many starts were proposed by a learned potential, and r²SCAN found every structure here, with a cutoff of 330 eV, coarse grids and a held total spin. Energies are single points at those structures, with a free spin and the program's search for lower electronic states, in r²SCAN, r²SCAN+rVV10 and PBEsol at 570 eV, and in HSE06 and DD-PBE0 at 510 eV. (The cutoffs are smooth, and the program's warnings quote their upper ends, 10% higher.) Another method may prefer another site, spin or path than r²SCAN's. DD-PBE0 is PBE0 with 1/ε∞ of exact exchange, here 0.11. A full shell with a wide gap was tested for a magnetic state only in r²SCAN. There is no spin–orbit coupling, and no thermal or zero-point term. A cell's highest filled and lowest empty Kohn–Sham levels are given where they lie at the guest, shifted for its images, which can put them outside the gap.", "cells": "The film is modelled by 6 periodic cells, with no surface, which were chosen from 10 for a low energy and a wide gap. First a learned NEP potential quenched them from the melt at a median rate of about 0.5 K/ps under 0.3 GPa, and the learned PET-MAD-S 1.6 annealed those. r²SCAN, in an earlier build of our DFT code, then aged each by keeping whichever of over 100 local disturbances lowered it, and r²SCAN+rVV10 relaxed it to zero stress. This record uses 2 of them.", "check_against_measurements": "This film and charge haven't been checked. In the method's main check, which it missed, singly charged ions' barriers in SiO₂ and As₂Se₃ were about a quarter too low. Six looser comparisons were from 56% too low to 31% too high, and four disputed or doubtful measurements were missed by factors of 2 to 9.", "known_errors": "Cells' barriers scatter by a median 21% of their mean. A missed chain leaves a barrier too high, and a missed site too low. Searched twice as hard from another seed, 11 barriers under 2.8 eV moved by a mean of 7% (37% at worst). Higher ones are usually too high: 11 moved by a mean of 12% (39% at worst), mostly downwards. The RPA, at r²SCAN's structures, differed from 113 full shells' barriers by a mean of 4%, and VASP's r²SCAN from 14 barriers by 1%. In cells four times as large, 9 barriers at charge +1 moved by a mean of 1.4%, and 3 other saddles weren't found again. Real films have rarer and deeper traps, and other defects, than a few small cells do.", "film_alone": {"atoms_in_a_cell": {"Ge": 52, "Se": 52}, "density_g_per_cm3": 4.72, "r²SCAN_permittivity_at_Γ_as_a_median_of_three_cells": {"static": 15.19, "optical": 8.98}, "gap_at_Γ_eV": {"r²SCAN": 0.98, "r²SCAN+rVV10": 0.97, "PBEsol": 0.78, "HSE06": 1.33, "DD-PBE0": 1.3}}, "definitions": "A cell's barrier is the highest top on the lowest chain of hops found that takes the guest from its lowest site to a site at least 10 Å away, and counts from the lowest site. The search, in r²SCAN, pulled the guest from the low sites in many directions, ran elastic bands between some of them, converged the saddles that mattered, and relaxed to both sides of each. The other methods were run only at the first site and r²SCAN's one or two highest tops, so they can miss their own highest. It's that atom's own barrier, with no field and no other defect. The charge is the whole cell's, and the barrier has no correction for its images. The film's strain energy is that of its atoms as they stand, with the guest taken away, over the untouched film. Its lasting change compares the last site with the first, each emptied and relaxed. Two of the film's atoms count as bonded up to 0.33 Å over their covalent radii's sum, unless both are Si, Ge, B or P and they share two or more N, O or C neighbours. A bond is listed as broken or made only if their distance also changes by over 0.5 Å, and a metal's contacts with metals, Si or Ge aren't listed.", "this_charge's_mean_energy_over_the_stablest_at_mid-gap_eV": {"r²SCAN": 0.22, "HSE06": 0.0}, "mean_barrier_eV": {"r²SCAN": 1.78, "r²SCAN+rVV10": 1.77, "PBEsol": 1.46, "HSE06": 1.93, "DD-PBE0": 1.64}, "methods_spread_percent_of_r²SCAN's": 26, "methods_agree_on_the_cells'_order": true, "rates": {"about": "log₁₀ of the rate a second of such a move, from each method's mean barrier, with an assumed prefactor of 10¹³ a second, no field, and the film and the charge unchanged. An error of 0.2 eV is 1.5 powers of ten at 400 °C.", "100 °C": {"r²SCAN": -11.0, "r²SCAN+rVV10": -10.9, "PBEsol": -6.7, "HSE06": -13.1, "DD-PBE0": -9.1, "r²SCAN's_slowest_and_fastest_cells": [-15.1, -6.9]}, "400 °C": {"r²SCAN": -0.3, "r²SCAN+rVV10": -0.3, "PBEsol": 2.1, "HSE06": -1.4, "DD-PBE0": 0.7, "r²SCAN's_slowest_and_fastest_cells": [-2.6, 2.0]}}, "by_cell": {"cell 1": {"search": "7 paths that a learned potential proposed, 241 pulls (87 of them drawing together atoms of the film that had lost a bond) and 15 bands met 241 sites and 40 converged saddles, in 19,126 force calls, of which the last 4,448 gained little or nothing.", "barrier_eV": {"r²SCAN": 2.08, "r²SCAN+rVV10": 2.07, "PBEsol": 1.83, "HSE06": 2.43, "DD-PBE0": 2.09}, "r²SCAN": {"lowest_site": {"film's_bonds_changed": {"broken": {"Ge–Se": 12, "Ge–Ge": 1}, "made": {"Ge–Se": 10, "Ge–Ge": 1}}, "neighbours_Å": "Se 2.45, Se 2.45, Se 2.52, Se 2.53, Ge 2.83", "guest's_Bader_charge_e": 1.56, "cell's_moment_μB": 1.0, "guest's_Hirshfeld_moment_μB": 0.7, "highest_filled_level": {"over_the_film's_valence_edge_eV": 0.27, "share_on_the_guest": 0.49}, "film's_strain_energy_eV": 2.3, "atoms_within_3.6_Å_of_the_guest_xyz": "Se 1.24 0.96 -1.88; Se -2.42 0.17 -0.39; Se 1.13 -0.44 2.21; Se 0.38 -2.37 -0.79; Ge -0.29 2.75 0.58; Ge 1.05 -1.25 -2.76"}, "highest_top": {"distance_from_the_lowest_site_Å": 8.7, "film's_bonds_changed_since_then": {"broken": {"Ge–Ge": 1, "Ge–Se": 6}, "made": {"Ge–Se": 7, "Ge–Ge": 1}}, "neighbours_Å": "Se 2.40, Se 2.44, Se 2.52, Ge 2.55, Se 2.65, Ge 3.12, Ge 3.34", "guest's_Bader_charge_e": 1.6, "cell's_moment_μB": 1.0, "guest's_Hirshfeld_moment_μB": 0.05, "film's_strain_energy_eV": 3.43, "atoms_within_3.6_Å_of_the_guest_xyz": "Se 1.85 0.94 -1.21; Se -0.65 -1.74 -1.58; Se 0.13 1.05 2.29; Ge 2.37 -0.55 0.77; Se -2.49 0.89 0.18; Ge -1.09 2.70 1.13; Ge 0.00 3.12 -1.20"}, "hops": [{"top_eV": 1.65, "top_is": "the highest point of a pull or a band, as no saddle converged", "neighbours_at_the_top_Å": "Se 2.42, Se 2.45, Se 2.50, Ge 2.92, Ge 2.98, Ge 3.15", "next_site_eV": 0.38, "neighbours_there_Å": "Se 2.43, Se 2.46, Se 2.60, Se 2.64, Ge 2.77, Se 2.83, Ge 3.08", "guest_moves_Å": 2.6, "film's_largest_move_Å": 1.7, "lesser_sites_passed": 3}, {"top_eV": 1.69, "neighbours_at_the_top_Å": "Se 2.45, Se 2.49, Se 2.66, Se 2.70, Ge 2.72, Ge 2.86", "next_site_eV": 0.85, "neighbours_there_Å": "Se 2.47, Se 2.50, Se 2.52, Se 2.62, Ge 2.65, Se 2.77", "guest_moves_Å": 3.5, "film's_largest_move_Å": 1.3, "lesser_sites_passed": 3}, {"top_eV": 1.83, "top_is": "the highest point of a pull or a band, as no saddle converged", "neighbours_at_the_top_Å": "Se 2.41, Se 2.50, Ge 2.56, Se 2.60, Se 2.72, Se 3.33", "next_site_eV": 0.39, "neighbours_there_Å": "Se 2.51, Se 2.54, Se 2.62, Se 2.73, Se 2.78, Se 2.81", "guest_moves_Å": 3.9, "film's_largest_move_Å": 1.7}, {"top_eV": 2.08, "neighbours_at_the_top_Å": "Se 2.40, Se 2.44, Se 2.52, Ge 2.55, Se 2.65, Ge 3.12, Ge 3.34", "next_site_eV": 0.92, "neighbours_there_Å": "Se 2.44, Se 2.46, Se 2.48, Se 2.62, Ge 2.65, Se 2.68, Ge 3.02", "guest_moves_Å": 3.3, "film's_largest_move_Å": 1.7, "lesser_sites_passed": 2}, {"top_eV": 1.09, "neighbours_at_the_top_Å": "Se 2.41, Se 2.49, Se 2.51, Se 2.60, Ge 2.62, Ge 3.07, Se 3.18", "next_site_eV": 0.92, "neighbours_there_Å": "Se 2.42, Se 2.46, Se 2.50, Ge 2.68, Se 2.77, Ge 2.81, Ge 3.07", "guest_moves_Å": 1.1, "film's_largest_move_Å": 1.0}, {"top_eV": 1.84, "neighbours_at_the_top_Å": "Se 2.36, Se 2.39, Ge 2.63, Ge 2.64, Se 2.89, Ge 2.96, Se 3.08", "next_site_eV": 1.33, "neighbours_there_Å": "Se 2.36, Se 2.53, Ge 2.60, Se 2.65, Ge 2.74, Se 2.78, Ge 3.04", "guest_moves_Å": 2.4, "film's_largest_move_Å": 1.1, "lesser_sites_passed": 1}], "film's_bonds_changed_at_the_end": {"broken": {"Ge–Ge": 1, "Ge–Se": 5}, "made": {"Ge–Se": 6, "Ge–Ge": 1}}, "lasting_change_in_the_film_eV": -0.05}}, "cell 2": {"search": "163 pulls and 6 bands met 134 sites and 15 converged saddles, in 9,183 force calls, of which the last 3,905 gained little or nothing.", "barrier_eV": {"r²SCAN": 1.47, "r²SCAN+rVV10": 1.47, "PBEsol": 1.1, "HSE06": 1.43, "DD-PBE0": 1.2}, "r²SCAN": {"lowest_site": {"film's_bonds_changed": {"broken": {"Ge–Se": 3, "Ge–Ge": 2}, "made": {"Ge–Se": 3, "Ge–Ge": 1}}, "neighbours_Å": "Se 2.51, Ge 2.60, Se 2.66, Ge 2.70, Ge 2.75, Ge 2.80, Se 2.80", "guest's_Bader_charge_e": 1.42, "cell's_moment_μB": 1.0, "guest's_Hirshfeld_moment_μB": 0.86, "highest_filled_level": {"over_the_film's_valence_edge_eV": -0.01, "share_on_the_guest": 0.56}, "lowest_empty_level": {"over_the_film's_valence_edge_eV": 0.76, "share_on_the_guest": 0.38}, "film's_strain_energy_eV": 1.25, "atoms_within_3.6_Å_of_the_guest_xyz": "Se -0.16 1.71 -1.83; Ge -1.60 -1.48 1.42; Se 1.31 -1.96 1.23; Ge -1.88 1.73 0.88; Ge -1.67 -1.32 -1.74; Ge 2.58 -0.28 -1.04; Se 2.24 1.49 0.78"}, "highest_top": {"distance_from_the_lowest_site_Å": 6.4, "film's_bonds_changed_since_then": {"broken": {"Ge–Se": 2}, "made": {"Ge–Se": 3}}, "neighbours_Å": "Se 2.46, Se 2.59, Se 2.66, Ge 2.69, Se 3.06, Se 3.27, Se 3.36", "guest's_Bader_charge_e": 1.54, "cell's_moment_μB": 1.0, "guest's_Hirshfeld_moment_μB": 0.98, "lowest_empty_level": {"over_the_film's_valence_edge_eV": 0.42, "share_on_the_guest": 0.58}, "film's_strain_energy_eV": 2.48, "atoms_within_3.6_Å_of_the_guest_xyz": "Se 2.27 -0.93 0.18; Se -1.57 2.03 0.33; Se -0.75 -1.57 2.01; Ge 1.13 1.36 -2.03; Se -2.80 -1.09 -0.62; Ge 1.61 -1.25 2.53; Se 1.76 1.96 1.94; Se -0.20 -1.68 -2.91"}, "hops": [{"top_eV": 1.29, "top_is": "the highest point of a pull or a band, as no saddle converged", "neighbours_at_the_top_Å": "Ge 2.49, Ge 2.57, Se 2.63, Ge 2.74, Se 2.74, Se 2.86, Se 2.93", "next_site_eV": 0.66, "neighbours_there_Å": "Ge 2.54, Ge 2.54, Se 2.55, Ge 2.69, Se 2.79, Se 2.88, Se 2.96", "guest_moves_Å": 0.9, "film's_largest_move_Å": 1.3}, {"top_eV": 1.09, "neighbours_at_the_top_Å": "Ge 2.53, Se 2.54, Se 2.54, Ge 2.56, Ge 2.60, Se 3.04", "next_site_eV": 0.23, "neighbours_there_Å": "Se 2.47, Ge 2.57, Se 2.57, Se 2.62, Ge 2.63, Ge 2.69, Se 2.78", "guest_moves_Å": 1.5, "film's_largest_move_Å": 1.1}, {"top_eV": 1.33, "neighbours_at_the_top_Å": "Se 2.42, Se 2.46, Se 2.57, Ge 2.60, Ge 2.93, Ge 3.17", "next_site_eV": 0.61, "neighbours_there_Å": "Se 2.41, Se 2.51, Se 2.56, Se 2.61, Ge 2.68, Ge 2.92", "guest_moves_Å": 2.9, "film's_largest_move_Å": 1.4, "lesser_sites_passed": 5}, {"top_eV": 1.47, "neighbours_at_the_top_Å": "Se 2.46, Se 2.59, Se 2.66, Ge 2.69, Se 3.06, Se 3.27, Se 3.36", "next_site_eV": 0.4, "neighbours_there_Å": "Se 2.52, Se 2.54, Se 2.63, Ge 2.66, Se 2.77, Se 2.79", "guest_moves_Å": 2.8, "film's_largest_move_Å": 0.6}, {"top_eV": 1.33, "neighbours_at_the_top_Å": "Se 2.54, Se 2.61, Se 2.63, Se 2.87, Se 2.88, Ge 2.93, Se 3.35", "next_site_eV": 0.72, "neighbours_there_Å": "Se 2.56, Se 2.58, Se 2.59, Se 2.60, Se 2.79, Se 2.81", "guest_moves_Å": 3.6, "film's_largest_move_Å": 1.1, "lesser_sites_passed": 1}, {"top_eV": 1.46, "neighbours_at_the_top_Å": "Se 2.50, Se 2.55, Se 2.62, Se 2.62, Se 2.67, Ge 3.20, Se 3.40", "next_site_eV": 1.11, "neighbours_there_Å": "Se 2.43, Se 2.51, Se 2.59, Se 2.68, Se 2.69", "guest_moves_Å": 2.5, "film's_largest_move_Å": 1.1, "lesser_sites_passed": 2}], "film's_bonds_changed_at_the_end": {"broken": {"Ge–Se": 5}, "made": {"Ge–Se": 5}}, "lasting_change_in_the_film_eV": 0.5}}}, "doubts": ["Some of these results are doubtful; see the notes after them."], "notes_on_the_results": {"doubts": ["At the highest top in cell 1, in r²SCAN, r²SCAN+rVV10, PBEsol and HSE06, a hole lies in the film, or in a new bond between its anions.", "At the highest top in cell 1, in DD-PBE0, much of the spin lies in the film, away from the guest.", "At the highest top in cell 1, the program questions the state or energy in DD-PBE0 (gap_may_close).", "In cell 2 the guest leaves the film damaged, so a lower way probably exists, which may be a collective one."]}, "run_times": ["further relaxations at one charge, in r²SCAN at the searches' cutoff, in our DFT code, 2 runs (105 atoms): 312 to 314 s each on one H100.", "a stretch of the search for hops, in r²SCAN at the searches' cutoff, in our DFT code, 4 runs (105 atoms): 946 to 2,916 s each on one H100.", "searches for saddles and their ends with a learned potential, and not DFT, 2 runs (105 atoms): 506 to 519 s each on one shared H100.", "saddles from proposed paths, in r²SCAN at the searches' cutoff, in our DFT code (105 atoms): 614 s on one H100.", "bands that could complete a lower chain, in r²SCAN at the searches' cutoff, in our DFT code, 2 runs (105 atoms): 106 to 134 s each on one H100.", "single points in r²SCAN, with the search for lower states, in our DFT code, 8 runs (104 to 105 atoms): 532 to 3,802 s each on 8 vCPUs (AMD EPYC 9755).", "single points in r²SCAN, then r²SCAN+rVV10, then PBEsol, with the search for lower states, in our DFT code, 5 runs (105 atoms): 632 to 1,191 s each on 8 vCPUs (AMD EPYC 9755).", "single points in HSE06, then DD-PBE0, with the search for lower states, in our DFT code, 5 runs (105 atoms): 53 to 92 s each on one H100.", "relaxations of the film with the guest taken out, in r²SCAN at the searches' cutoff, in our DFT code, 2 runs (104 atoms): 850 to 936 s each on 4 vCPUs (AMD EPYC 9755)."]}